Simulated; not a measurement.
{"property": "hyperfine couplings of a paramagnetic defect, as ESR and ENDOR would see them", "host": "zinc-blende GaAs", "formula": "GaAs", "defect": "Au on a site of Ga", "symbol": "Au_Ga", "charge": 1, "spin_S": "3/2", "method": "Every coupling is calculated by DFT, and not measured, in the plane-wave PAW program VASP 6.6.1 (a patched build), with the tensors as in Szász, Hornos, Marsman and Gali (Phys. Rev. B 88, 075202). Each is under its method's name: the screened hybrid HSE06; DD-PBE0, an unscreened hybrid with a share of 1/ε∞ = 0.086 of exact exchange (with ε∞ from r²SCAN in our DFT code); the meta-GGA r²SCAN; or the GGA PBEsol. With less exact exchange a trapped carrier tends to spread further. The cell has 216 sites, on r²SCAN's lattice from our DFT code, with one mean-value k-point, a cutoff of 400 eV and the PAW files As_GW, Au and Ga_GW. The starting structure and the spin came from an earlier search over sites, shapes and spins, in r²SCAN and HSE06 in our DFT code. HSE06 relaxed it at that spin, aiming at forces under 0.05 eV/Å. Each method was then made self-consistent at that one structure and spin, from HSE06's orbitals. To show the one k-point's error, which is probably smaller in the hybrids, PBEsol was also run on a 2×2×2 Monkhorst–Pack mesh. The contact term includes VASP's perturbative term for the core's polarisation at Au, which VASP finds with a GGA's potential in every method. It leaves out the frozen core's polarisation at As and Ga. No quadrupole coupling is given for Au and Ga, as the field gradient there depends too much on the PAW file or on spin–orbit coupling. No zero-field splitting is given, since this method can't give one for spins on heavier atoms or on separate anions. The calculation is scalar-relativistic, with no spin–orbit coupling, and so has no g shift and no orbital term. It has no vibrations either. Nuclear spins, moments and abundances are from EasySpin's table, after Stone (IAEA INDC(NDS)-0658 and 0650).", "lab_check": "For transition-metal guests' own nuclei, the method missed its check against 28 measured couplings: HSE06's median error in a coupling's size was 39%, with 8 within 30%. DD-PBE0's was 39%, r²SCAN's 51% and PBEsol's 48%. Even the 16 d³ and d⁵ ions of V to Fe, which have little orbital moment, were all too small in size in HSE06, by 30 to 57%. The 5 d⁷ and d⁸ ions of Co, Ni and Cu, whose orbital term is left out, were all too large, by 15 to 216%. For nuclei other than transition-metal guests' own, the method passed its check against 73 measured couplings of 45 centres: HSE06's median error in a coupling's size was 7%, with 65 within 30%. DD-PBE0's was 7%, r²SCAN's 10% and PBEsol's 19%. HSE06's median error in 16 measured quadrupole couplings' sizes was 8%, and 58 of 71 centres had the point group of their source's model. Signs weren't checked, and many of the measured values were read from abstracts or from others' tables. Another 8 measured centres have no finished calculation.", "known_error": "In tests in HSE06 on a few centres, the largest coupling of the atom with the most spin changed by up to 7% in a cell twice as large (5 centres, in SiC, AlN, Si₃N₄ and HfO₂), by up to 3% with a higher cutoff and finer grids (9 centres), and by under 1% when relaxed further (10). In the first two of those tests, weaker couplings changed by up to 11% and 6%. All of those were at the Γ point. For five more centres in smaller cells of InGaZnO₄, In₂O₃ and ZnO, three of them at a mean-value point, the higher cutoff and finer grids changed none by over 4%. In narrower gaps the spin reaches further, and the errors are larger: for Se⁺ in Si, in PBEsol, 512 sites on a mesh changed the nearest Si's coupling by about 20%, and a weaker one by over a factor of two. Each PAW file was tested on a few small radicals or free ions, against all-electron X2C in PySCF in the same functional, with the coupling's operator by our own code. Each isotope below has VASP's error in a for the worst test with s-like spin, and for the worst with pure p or d spin, whose a comes from polarisation alone, where there was such a test. Those errors are percentages of the all-electron HSE06 value, and a positive one lies on the side away from zero. With p or d spin, much of r²SCAN's and PBEsol's difference from HSE06 in a is this error in the core's treatment, so b and the atoms' spins compare the functionals more fairly. The field gradients weren't tested in that way. Quadrupole couplings of B, Zn, Ga, Ge and In may be somewhat off. Searching 47 defects again, with three times the random moves, found a state that was over 0.1 eV lower at 5 of their 154 stable charges (3%), all in oxides.", "definitions": "Couplings are for H = S·A·I, with the state's whole spin S, and include the sign of the isotope's magnetic moment. The isotropic part a is the contact term. The axial part b is half of the dipolar principal value of largest size, so an axial tensor has a + 2b along its axis and a − b across it. At g = 2, 28.0 MHz splits a line by 1 mT. Vzz is the electric field gradient's principal value of largest size, and η is |Vxx − Vyy|/|Vzz|. In the methods other than HSE06, b and Vzz are from the principal values whose axes lie nearest to HSE06's. An atom's spin is the net spin, in electrons, of all the space that is nearer to it than to any other atom, so a vacancy's is shared among its neighbours. The parts by angular momentum are those within its PAW sphere, which misses much of a diffuse orbital and can take in some of a neighbour's. Places are in Å from the defect's middle. They and the axes are in the Cartesian frame of the primitive cell below. A small v is a vacancy.", "notes": ["Another state, with S = 1/2, was relaxed too, and in HSE06 lies 0.03 eV below this one, which is too close to tell which is the ground state.", "In PBEsol and PBEsol on the mesh a level is partly filled, or a filled one lies above an empty one, so there the state isn't a gapped ground state at this spin.", "Spin lies in the d shell of Au. Except in high-spin d⁵ and octahedral d³, the missing orbital term can change its couplings by up to a factor of three, or even their sign."], "structure_in_HSE06": {"in_words": "One Au lies on a 4-fold site of Ga, with 4 As at 2.51 to 2.53 Å.", "atoms_as_element_x_y_z_spin": ["Au 0.00 0.00 0.00 0.44", "As 1.44 1.49 1.43 0.29", "As -1.49 -1.44 1.43 0.29", "As 1.44 -1.44 -1.49 0.29", "As -1.46 1.46 -1.47 0.36"]}, "spin_on_all_atoms_by_element": {"HSE06": {"As": 2.21, "Au": 0.44, "Ga": 0.35}, "DD-PBE0": {"As": 2.17, "Au": 0.41, "Ga": 0.42}, "r²SCAN": {"As": 2.19, "Au": 0.42, "Ga": 0.38}, "PBEsol": {"As": 2.13, "Au": 0.37, "Ga": 0.5}, "PBEsol on the mesh": {"As": 2.13, "Au": 0.37, "Ga": 0.5}}, "isotopes": {"¹⁹⁷Au": {"I": "3/2", "γ/2π_MHz/T": 0.741, "Q_barn": 0.547, "natural_abundance_percent": 100.0, "tests_on_radicals": {"with pure d spin": {"all_electron_a_in_HSE06_MHz": -179, "VASP's_error_percent": {"HSE06": -9, "PBEsol": 14}}, "with s-like spin": {"all_electron_a_in_HSE06_MHz": 2786, "VASP's_error_percent": {"HSE06": 5, "r²SCAN": 8, "PBEsol": 12}}, "VASP's_error_in_b_in_HSE06_percent": 25}}, "⁷⁵As": {"I": "3/2", "γ/2π_MHz/T": 7.315, "Q_barn": 0.314, "natural_abundance_percent": 100.0, "tests_on_radicals": {"with s-like spin": {"all_electron_a_in_HSE06_MHz": 1127, "VASP's_error_percent": {"HSE06": 2, "r²SCAN": -3, "PBEsol": 3}}, "with pure p spin": {"all_electron_a_in_HSE06_MHz": -25.0, "VASP's_error_percent": {"HSE06": 43, "r²SCAN": 218, "PBEsol": -30}}, "VASP's_error_in_b_in_HSE06_percent": 1}}, "⁶⁹Ga": {"I": "3/2", "γ/2π_MHz/T": 10.248, "Q_barn": 0.171, "natural_abundance_percent": 60.108, "tests_on_radicals": {"with s-like spin": {"all_electron_a_in_HSE06_MHz": 1783, "VASP's_error_percent": {"HSE06": 1, "r²SCAN": -4, "PBEsol": 1}}, "with pure p spin": {"all_electron_a_in_HSE06_MHz": -310, "VASP's_error_percent": {"HSE06": 6, "r²SCAN": 39, "PBEsol": 2}}, "VASP's_error_in_b_in_HSE06_percent": 3}}}, "about_the_shells": "No symmetry was imposed on the runs. The approximate point group has those of the crystal's operations that keep the nearby atoms within 0.07 Å (0.2 Å in a flexible network, if its bonds match), and the main spins and their couplings within 15%, in HSE06 or on a mesh if one was run. Spins and tensors are averaged over it, since the supercell and its k-point often have less symmetry than the defect. Where they split like nuclei by more than that, the group found is too low. A shell is the nuclei of one element that lie about as far from the defect's middle and whose principal values match within about 5% of the largest, by symmetry or by chance. Its values are their mean, and its place, neighbours and axis are those of one of them. Only the defect's own atoms, those with the most spin and the most strongly coupled are given, and none that lies nearly as close to the defect's image in the next cell. The values are for one frozen structure, whose spin can be gathered on fewer atoms than ESR finds. A real centre that hops or tunnels between like distortions shows their average, and one on another of the host's sites may differ.", "shells": [{"nucleus": "¹⁹⁷Au", "count": 1, "role": "the defect's own and the one with the most spin in HSE06", "place_Å": "0.00 0.00 0.00", "neighbours": "4 As at 2.51 to 2.53 Å", "spin_on_each_atom": {"HSE06": 0.442, "DD-PBE0": 0.409, "r²SCAN": 0.424, "PBEsol": 0.373, "PBEsol on the mesh": 0.374}, "spin_in_its_sphere_in_HSE06": {"s": -0.015, "p": 0.121, "d": 0.233}, "isotropic_a_MHz": {"HSE06": -51.1, "DD-PBE0": -31.8, "r²SCAN": -41.0, "PBEsol": -17.1, "PBEsol on the mesh": -17.4}, "core's_part_of_a_in_HSE06_MHz": -12.8, "axial_b_MHz": {"HSE06": 0.92, "DD-PBE0": 1.17, "r²SCAN": 1.18, "PBEsol": 1.24, "PBEsol on the mesh": 0.11}, "principal_values_in_HSE06_MHz": [-52.0, -52.0, -49.2], "axis_of_b_in_HSE06": "0.58 -0.58 0.58"}, {"nucleus": "⁷⁵As", "count": 1, "caution": "Some of these results are doubtful; see the notes after them.", "place_Å": "-1.46 1.46 -1.47", "from_the_nearest_atom_with_the_most_spin_Å": 2.53, "neighbours": "3 Ga at 2.46 to 2.47 Å and 1 Au at 2.53 Å", "spin_on_each_atom": {"HSE06": 0.357, "DD-PBE0": 0.317, "r²SCAN": 0.329, "PBEsol": 0.279, "PBEsol on the mesh": 0.242}, "spin_in_its_sphere_in_HSE06": {"s": 0.008, "p": 0.19, "d": 0.002}, "isotropic_a_MHz": {"HSE06": 39.7, "DD-PBE0": 34.6, "r²SCAN": 44.5, "PBEsol": 38.8, "PBEsol on the mesh": 26.8}, "axial_b_MHz": {"HSE06": 35.6, "DD-PBE0": 30.6, "r²SCAN": 32.5, "PBEsol": 26.0, "PBEsol on the mesh": 21.1}, "principal_values_in_HSE06_MHz": [111, 4.14, 4.14], "axis_of_b_in_HSE06": "0.58 -0.58 0.58", "quadrupole_coupling_eQVzz/h_MHz": {"HSE06": 92.9, "DD-PBE0": 76.2, "r²SCAN": 78.0, "PBEsol": 63.8, "PBEsol on the mesh": 31.8}, "η_in_HSE06": 0.0, "notes_on_the_results": {"caution": ["Between the one k-point and the mesh, PBEsol differs by over a third in this shell's quadrupole coupling, so every method is rough there."]}}, {"nucleus": "⁷⁵As", "count": 3, "caution": "Some of these results are doubtful; see the notes after them.", "place_Å": "1.44 -1.44 -1.49", "from_the_nearest_atom_with_the_most_spin_Å": 2.52, "neighbours": "3 Ga at 2.45 to 2.46 Å and 1 Au at 2.52 Å", "spin_on_each_atom": {"HSE06": 0.292, "DD-PBE0": 0.246, "r²SCAN": 0.253, "PBEsol": 0.21, "PBEsol on the mesh": 0.224}, "spin_in_its_sphere_in_HSE06": {"s": 0.005, "p": 0.158, "d": 0.002}, "isotropic_a_MHz": {"HSE06": 19.0, "DD-PBE0": 13.3, "r²SCAN": 23.2, "PBEsol": 16.3, "PBEsol on the mesh": 19.8}, "axial_b_MHz": {"HSE06": 28.1, "DD-PBE0": 22.0, "r²SCAN": 23.3, "PBEsol": 17.4, "PBEsol on the mesh": 19.1}, "principal_values_in_HSE06_MHz": [75.1, -10.3, -7.98], "axis_of_b_in_HSE06": "-0.57 0.57 0.59", "quadrupole_coupling_eQVzz/h_MHz": {"HSE06": 56.0, "DD-PBE0": 31.8, "r²SCAN": 34.9, "PBEsol": 16.3, "PBEsol on the mesh": 26.5}, "η_in_HSE06": 0.08, "notes_on_the_results": {"caution": ["Between the one k-point and the mesh, PBEsol differs by over a third in this shell's quadrupole coupling, so every method is rough there."]}}, {"nucleus": "⁷⁵As", "count": 3, "caution": "Some of these results are doubtful; see the notes after them.", "place_Å": "-4.27 1.43 -4.27", "from_the_nearest_atom_with_the_most_spin_Å": 6.21, "neighbours": "4 Ga at 2.45 to 2.46 Å", "spin_on_each_atom": {"HSE06": 0.036, "DD-PBE0": 0.036, "r²SCAN": 0.036, "PBEsol": 0.035, "PBEsol on the mesh": 0.038}, "spin_in_its_sphere_in_HSE06": {"s": 0.002, "p": 0.02}, "isotropic_a_MHz": {"HSE06": 11.1, "DD-PBE0": 11.0, "r²SCAN": 13.1, "PBEsol": 12.2, "PBEsol on the mesh": 7.88}, "axial_b_MHz": {"HSE06": 4.59, "DD-PBE0": 4.38, "r²SCAN": 4.54, "PBEsol": 4.07, "PBEsol on the mesh": 4.51}, "principal_values_in_HSE06_MHz": [20.3, 6.68, 6.36], "axis_of_b_in_HSE06": "0.64 -0.41 0.64", "quadrupole_coupling_eQVzz/h_MHz": {"HSE06": 18.2, "DD-PBE0": 17.2, "r²SCAN": 16.4, "PBEsol": 16.4, "PBEsol on the mesh": 9.06}, "η_in_HSE06": 0.05, "notes_on_the_results": {"caution": ["Between the one k-point and the mesh, PBEsol differs by over a third in this shell's quadrupole coupling, so every method is rough there."]}}, {"nucleus": "⁷⁵As", "count": 3, "place_Å": "4.24 1.44 4.24", "from_the_nearest_atom_with_the_most_spin_Å": 6.17, "neighbours": "4 Ga at 2.45 to 2.46 Å", "spin_on_each_atom": {"HSE06": 0.039, "DD-PBE0": 0.038, "r²SCAN": 0.038, "PBEsol": 0.036, "PBEsol on the mesh": 0.038}, "spin_in_its_sphere_in_HSE06": {"s": 0.002, "p": 0.022}, "isotropic_a_MHz": {"HSE06": 9.01, "DD-PBE0": 8.54, "r²SCAN": 10.9, "PBEsol": 9.62, "PBEsol on the mesh": 7.63}, "axial_b_MHz": {"HSE06": 4.91, "DD-PBE0": 4.58, "r²SCAN": 4.73, "PBEsol": 4.17, "PBEsol on the mesh": 4.49}, "principal_values_in_HSE06_MHz": [18.8, 4.3, 3.9], "axis_of_b_in_HSE06": "0.61 0.52 0.61", "quadrupole_coupling_eQVzz/h_MHz": {"HSE06": 11.4, "DD-PBE0": 8.64, "r²SCAN": 8.64, "PBEsol": 6.61, "PBEsol on the mesh": 8.77}, "η_in_HSE06": 0.55}, {"nucleus": "⁷⁵As", "count": 6, "place_Å": "4.25 -1.41 -4.28", "from_the_nearest_atom_with_the_most_spin_Å": 6.19, "neighbours": "4 Ga at 2.45 to 2.46 Å", "spin_on_each_atom": {"HSE06": 0.045, "DD-PBE0": 0.043, "r²SCAN": 0.043, "PBEsol": 0.04, "PBEsol on the mesh": 0.038}, "spin_in_its_sphere_in_HSE06": {"s": 0.001, "p": 0.027}, "isotropic_a_MHz": {"HSE06": 4.11, "DD-PBE0": 3.06, "r²SCAN": 6.15, "PBEsol": 3.99, "PBEsol on the mesh": 7.06}, "axial_b_MHz": {"HSE06": 5.97, "DD-PBE0": 5.51, "r²SCAN": 5.62, "PBEsol": 5.0, "PBEsol on the mesh": 4.52}, "principal_values_in_HSE06_MHz": [16.0, -2.09, -1.64], "axis_of_b_in_HSE06": "-0.64 0.32 0.70", "quadrupole_coupling_eQVzz/h_MHz": {"HSE06": 14.0, "DD-PBE0": 9.93, "r²SCAN": 9.98, "PBEsol": 6.31, "PBEsol on the mesh": 8.89}, "η_in_HSE06": 0.53}, {"nucleus": "⁶⁹Ga", "count": 6, "place_Å": "2.84 2.87 -0.03", "from_the_nearest_atom_with_the_most_spin_Å": 4.03, "neighbours": "4 As at 2.45 to 2.46 Å", "spin_on_each_atom": {"HSE06": 0.016, "DD-PBE0": 0.017, "r²SCAN": 0.015, "PBEsol": 0.018, "PBEsol on the mesh": 0.02}, "spin_in_its_sphere_in_HSE06": {"s": -0.002, "p": 0.009, "d": 0.009}, "isotropic_a_MHz": {"HSE06": -12.5, "DD-PBE0": -7.75, "r²SCAN": -6.74, "PBEsol": -2.87, "PBEsol on the mesh": 0.67}, "axial_b_MHz": {"HSE06": 1.94, "DD-PBE0": 1.77, "r²SCAN": 1.75, "PBEsol": 1.57, "PBEsol on the mesh": 1.6}, "principal_values_in_HSE06_MHz": [-14.6, -14.2, -8.57], "axis_of_b_in_HSE06": "0.66 0.61 -0.44"}, {"nucleus": "⁶⁹Ga", "count": 3, "place_Å": "-2.86 2.86 0.00", "from_the_nearest_atom_with_the_most_spin_Å": 4.04, "neighbours": "4 As at 2.45 to 2.47 Å", "spin_on_each_atom": {"HSE06": 0.019, "DD-PBE0": 0.02, "r²SCAN": 0.018, "PBEsol": 0.021, "PBEsol on the mesh": 0.021}, "spin_in_its_sphere_in_HSE06": {"s": -0.002, "p": 0.009, "d": 0.009}, "isotropic_a_MHz": {"HSE06": -9.38, "DD-PBE0": -5.45, "r²SCAN": -4.58, "PBEsol": -1.04, "PBEsol on the mesh": 0.69}, "axial_b_MHz": {"HSE06": 1.95, "DD-PBE0": 1.81, "r²SCAN": 1.78, "PBEsol": 1.64, "PBEsol on the mesh": 1.62}, "principal_values_in_HSE06_MHz": [-11.6, -11.1, -5.49], "axis_of_b_in_HSE06": "-0.57 0.57 0.60"}], "agreement_between_methods": {"about": "Each is against HSE06. The overlap is 1 − Σ|s − s′|/Σ(|s| + |s′|) over all atoms, and is 1 where their spins are the same. The counts and the mean are over the shells above that have a principal value of 5 MHz or more in HSE06, and the mean is of the changes' sizes, in the principal value whose axis lies nearest to that of HSE06's largest.", "DD-PBE0": {"overlap_of_the_atoms'_spins": 0.92, "shells_with_the_same_sign_of_a": "8 of 8", "same_strongest_shell": true, "mean_change_in_the_largest_principal_value_percent": 21}, "r²SCAN": {"overlap_of_the_atoms'_spins": 0.94, "shells_with_the_same_sign_of_a": "8 of 8", "same_strongest_shell": true, "mean_change_in_the_largest_principal_value_percent": 17}, "PBEsol": {"overlap_of_the_atoms'_spins": 0.86, "shells_with_the_same_sign_of_a": "8 of 8", "same_strongest_shell": true, "mean_change_in_the_largest_principal_value_percent": 35}}, "host_crystal": {"space_group": "F-43m", "primitive_cell_Å": ["2.8340 -2.8341 0.0000", "-2.8340 0.0000 -2.8340", "2.8340 2.8341 0.0000"], "supercell_matrix": [[3, 6, 3], [3, 0, 3], [3, 0, -3]], "nearest_image_Å": 17}, "run_times": ["a rough start in PBEsol or PBEsol+U, an HSE06 relaxation, and the couplings in HSE06 and then in the three other methods, and in PBEsol on a mesh, in VASP (216 atoms): 13,805 s on 32 vCPUs (Intel Xeon).", "a rough start in PBEsol or PBEsol+U and an HSE06 relaxation of the other state, in VASP (216 atoms): 5,657 s on 32 vCPUs (AMD EPYC)."]}